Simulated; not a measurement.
{"formula": "NaScF4", "space_group": "P3_1", "property": "refractive index and optical absorption", "method": {"name": "r²SCAN by independent particles, moved to HSE06's gap, without excitons, local fields, phonons or spin–orbit coupling", "program": "dft", "known_error": "In our tests on 54 crystals with direct gaps over 1.2 eV, it missed the refractive index measured below the gap by 3% on average, while Abbe numbers were about a quarter too high, and absorption near the edge was often only half the measured."}, "notes": ["The onsets rest on HSE06's gap, which is too narrow in such halides, and leave out excitons, which lower a real edge and so take back part of that error. In our tests on five, that gap lay from 1.5 eV under the measured edge of absorption to 0.3 above it.", "Coordinates of k are in the reciprocal axes of the conventional cell.", "The remaining notes are on the crystal's structure and ground state.", "The gap of a halide in r²SCAN is typically 25 to 35% too narrow, by our tests."], "structure": {"cell": {"a": 7.469, "c": 9.236}, "sites": [["Na", "3a", 0.0077, 0.1711, 0], ["Na", "3a", 0.1621, 0.499, 0.6997], ["Sc", "3a", 0.0339, 0.6934, 0.0247], ["Sc", "3a", 0.5002, 0.1514, 0.0307], ["F", "3a", 0.018, 0.241, 0.2468], ["F", "3a", 0.1451, 0.462, 0.4539], ["F", "3a", 0.1659, 0.5308, 0.9488], ["F", "3a", 0.1761, 0.0394, 0.4133], ["F", "3a", 0.3423, 0.2554, 0.1505], ["F", "3a", 0.3757, 0.3668, 0.5901], ["F", "3a", 0.498, 0.3708, 0.8939], ["F", "3a", 0.6017, 0.3947, 0.374]], "relaxed_in": "r²SCAN", "starting_structure": "a calculated one from the Materials Cloud three-dimensional crystals database, as copied in the data set Massive Atomic Diversity"}, "values": {"refractive_index_at_long_wavelengths": 1.46, "electronic_permittivity": 2.14, "refractive_index_at_589_nm": 1.47, "refractive_index_at_589_nm_by_polarisation": {"across c": 1.48, "along c": 1.46}, "birefringence_at_long_wavelengths": 0.021, "birefringence_at_589_nm": 0.022, "abbe_number": 82, "onset_of_direct_absorption_at_1_per_μm_eV": 8.91, "onset_above_band_gap_eV": 0.07, "onset_of_direct_absorption_at_10_per_μm_eV": 9.19, "direct_absorption_at_589_nm_per_μm": 0, "efficiency_of_an_ideal_solar_cell_0.5_μm_thick_by_direct_absorption_percent": 0.0}, "measured": ["Measured on NaScF4 (hexagonal): refractive index 1.431 (at 589 nm, in the basal plane)."], "ground_state": {"method": "r²SCAN", "program": "dft", "energy_above_hull_meV_per_atom": 6, "magnetic_order": "none"}, "notes_on_the_results": {"notes": ["Every transition is moved up by 1.83 eV, which makes the least direct gap 8.85 eV, as in HSE06. The band gap in HSE06 is 8.83 eV, and without phonons nothing is absorbed between the two.", "The transition across r²SCAN's least direct gap, at a point near k = (0, 0, 0.12), is weak: its Kane energy 2|p|²/m is 0.03 eV, as a mean over polarisations (0.04 across c and 0.01 along c). Several states lie at each end, and the Kane energy is summed over those at one end. The first transition at that point whose mean Kane energy is 1 eV or more lies 1.18 eV higher.", "The polarisations' onsets lie close together: their spread, from where one reaches 1 per μm to where all do, is 0.01 eV.", "Up to 16 eV, the mean ε₂, smoothed by 0.1 eV, has a peak of 3.2 at 12.0 eV.", "The remaining notes are on the crystal's structure and ground state.", "The crystal lies 6 meV per atom above another structure of this formula, in space group P3_1 too but with its atoms arranged differently."]}, "run_times": {"this_property": ["HSE06 single point with band energies (36 atoms, 18 k-points, bands at 3 k-points): 52 s on 16 vCPUs (AMD EPYC).", "r²SCAN single point with independent-particle optics (36 atoms, 36 k-points, 287 bands, k·p interpolation between the k-points): 1.8 min on 4 vCPUs (AMD EPYC).", "r²SCAN single point with independent-particle optics (36 atoms, 36 k-points, 1 k-point for the optics, 106 empty bands): 61 s on 4 vCPUs (AMD EPYC).", "Together these used 25 vCPU-minutes."]}}